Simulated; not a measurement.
{"title": "A matched pair for the selective deposition of HfO₂: HfI₄, with no inhibitor, on oxidised Cu and on SiO₂", "precursor": "HfI₄ [hafnium tetraiodide]", "series": ["Selective deposition: HfI₄ [hafnium tetraiodide], with no inhibitor, on two surfaces. The first is each member in turn, and the second is amorphous SiO₂ with 4.1 OH per nm²", "Selective deposition: each precursor, with no inhibitor, on two surfaces. The first is Cu₂O(100) with 5.6 bridging OH per nm² (a model of copper's native oxide), and the second is amorphous SiO₂ with 4.1 OH per nm²"], "method": "Plane-wave PAW DFT, on periodic slabs. Learned potentials quenched any glass and proposed the poses and paths, and r²SCAN+rVV10 refined the lowest, so it gives the structures, bond lengths and charges. The other functionals' energies are single points on those structures, with hybrids only where the slab has a gap. A lower pose or path may exist, and only a few sorts of first reaction were searched.", "known_errors": "Such calculations failed our test of whether they predict a measured selectivity. A kinetic rule, which we fixed beforehand, turned their energies into a call of growth on one surface, on the other, or with no selectivity. It was right for 22 of 50 published cases (44%), where always saying “no selectivity” is right for 25. Of the 25 selective cases it got 6 and had 3 backwards, and it called 9 of the other 25 selective. Where all the functionals agreed it was right for 19 of 38. On 24 further cases it got 11, as does that same guess. This tests the slabs, the energies and that rule together, and says nothing of any one energy's accuracy. The simpler comparisons of rates that are given here weren't tested themselves, and neither they nor the methods' agreement should be read as a forecast of whether or where a film grows. Each surface is one small, ideal patch, which is taken to stay as it is. A rate is that of the most reactive site that was found, however scarce, so a face with few such sites can seem as reactive as one with many. Steps, grain boundaries, dirt, later reactions, the precursor's decomposition in the gas and the growth of nuclei are left out, so a ratio of first steps' rates isn't a film's selectivity. This method's transition states missed our check against measurements: r²SCAN+rVV10 put 18 of 19, mostly of small molecules on silicon and metals, lower against the gas than experiments do, and was off by 0.38 eV on average (76% of their mean size, or 3.7 decades in a rate at 250 °C), and rev-vdW-DF2 by 0.30 eV (59%). A second check judged r²SCAN+rVV10's mean errors by pass marks that we fixed beforehand. Its measurements are mostly of small molecules, and its desorptions mostly of weakly bound ones, near 200 K. The 55 free-energy barriers to desorption from metals were 22% off, mostly too high, which passes, but is no better than guessing one value for all (rev-vdW-DF2 was 30% off, mostly too low, and misses). Without Au and Ag r²SCAN+rVV10's error is 32%, which would miss. The 31 on bare oxides and graphite were 18% off, which passes (rev-vdW-DF2 was 29% off, and misses). The 20 prefactors of desorption were 1.5 decades off, mostly too high, which only just passes, but is no better than guessing one value for all. The 16 free-energy barriers to a first reaction on metals were 26% off, mostly too low, which misses (rev-vdW-DF2 was 26% off, mostly too low, and misses). The 14 free-energy barriers to a layer's decomposition on metals were 51% off, mostly too high, which misses, and is no better than guessing one value for all (rev-vdW-DF2 was 50% off, and misses). The worst was four times too high, in a perfect layer that left its fragments no free site, and 3 more layers gave no value. The 10 chances that a precursor reacts at a collision were 4.2 decades off, too high in 8, which misses, and is no better than guessing one value for all (rev-vdW-DF2 was 4.0 decades off, too high in 8, and misses). About half of those references are our estimates from the dose that saturates a face, whereas the calculation is for its best site. The 12 chances that H₂ or CH₄ reacts at a collision with a metal were 1.6 decades off, too high in 12, which passes (rev-vdW-DF2 was 1.0 decades off, too high in 10, and passes). The 43 full layers' densities were 27% off, which misses. On metals the outcome was right for 42 of 43 molecules that react on heating, and 18 of 27 that leave whole, which misses. Another 5 of its slowest cases hadn't ended. No rate was checked for a precursor of Mo, Ru or Hf, on a native oxide, or for any precursor on a layer. The SiO₂ slab isn't in its lowest form. The values here count from the slab as it was prepared, unless they say otherwise.", "definitions": "Energies are electronic ones, in eV, with no zero-point term. A binding energy, a top and a reaction energy count from the surface and the molecule apart, and are negative where they lie lower. A reaction's top is its highest saddle, or what stands in for one, and its products may lie higher still. Its barrier is that top above the whole molecule's bound state, as it's given. No barrier was searched between that state and the gas or a path's start, so the desorption barrier is taken as the binding's size. A reaction's values are those of the site where its path was followed, and its product may lie lower at another. A table of the fastest reaction's rates takes each method's own fastest at each temperature. A star marks what is bound to the surface, and ·H a molecule or ligand that has taken up a hydrogen.", "rates": {"about": "Rates are by transition-state theory, from each named method's energies on r²SCAN+rVV10's structures, with a value for each temperature. The spread is the range of the methods' logarithms. rev-vdW-DF2 and optB88-vdW are close kin, so their agreement shows little. Gases are ideal, with their translation, rigid rotation, symmetry number and spin. Calculated vibrations are r²SCAN+rVV10's harmonic ones, of the whole molecule and of the surface's light atoms that it engages. A small imaginary one counts as real, and any under 50 cm⁻¹ is raised to that. Estimated vibrations come from a rule of ours, which turns a gas's rigid motions into soft vibrations and is fitted to calculated ones, so their prefactors are only typical ones. On 919 calculated states, most of them outside that fit, it misses the free energy's thermal part by 12% on average (about 13-fold in a rate at 280 °C), and by far more with bulky ligands, so it's shifted to match a like calculated state where there is one. Every site is taken to cover 0.2 nm², to match the calculated one, to ignore its neighbours and to trap each molecule that strikes it while it's empty. Desorption follows from that by detailed balance. “At once” marks a constant over kT/h, about 10¹³ s⁻¹, where this theory fails and no spread is given. A reaction's rate is how fast an unreacted site is converted for good, if that were its only reaction. A product can fall back until its by-product leaves, or until a further step uses it up, which is assumed to take a second. Only the time that a site spends unreacted is counted, so a rate can exceed that step's. The rate includes the wait for a molecule, so it can't exceed the collisions, and methods that all reach that limit may still differ on the barrier. Tunnelling, other conformers and a weakly bound molecule's free gliding are left out, so the spread isn't the whole error. These are single steps on an ideal face, and not rates of growth.", "celsius": [150, 250, 350], "pressures_Pa": {"precursor": 10}}, "surfaces": {"oxidised Cu": {"is": "Cu₂O(100) with 5.6 bridging OH per nm² (a model of copper's native oxide)", "note": "A real native oxide is disordered, can have Cu(II) at its top, and has the metal beneath it. This slab has none of those, and no Cu that lacks a bond.", "slab's_band_edges_from_the_vacuum_eV": {"r²SCAN+rVV10": {"highest_filled": -4.15, "lowest_empty": -3.0}, "HSE06-D3(BJ)": {"highest_filled": -4.9, "lowest_empty": -2.5}}}, "SiO₂": {"is": "amorphous SiO₂ with 4.1 OH per nm²", "note": "This is one patch of 1.5 nm² of one glass, whose sites differ from each other and from other patches'. It has strained small rings, and hollows about 5 Å deep.", "its_form_here": "These are the values of another form of the surface, 0.02 eV below the prepared one in r²SCAN+rVV10, to which it relaxed once a molecule was taken off.", "slab's_band_edges_from_the_vacuum_eV": {"r²SCAN+rVV10": {"highest_filled": -7.92, "lowest_empty": -1.74}, "HSE06-D3(BJ)": {"highest_filled": -8.86, "lowest_empty": -1.55}}}}, "precursor_on_the_clean_surfaces": {"oxidised Cu": {"cell": "1.43 nm², 120 atoms before the gas, 1×1 k-points and 540 eV", "doubts": ["Some of these results are doubtful; see the notes after them."], "whole_molecule": {"held_by": "1 bond between its Hf and the face's O, 1 bond between its I and the face's Cu and 1 hydrogen bond between its I and the face's H", "shortest_distances_Å": {"its Hf to the face's O": 1.92, "its I to the face's Cu": 2.54, "its I to the face's H": 2.64}, "its_most_stretched_bond": "Hf–I, by 13%", "bader_charge_of_the_bound_molecule_e": 0.04, "binding_energy_eV": {"r²SCAN+rVV10": -2.02, "rev-vdW-DF2": -1.57, "optB88-vdW": -1.76, "HSE06-D3(BJ)": -2.29, "spread": "0.72 eV (36%)"}, "vibrations": "calculated", "desorption": {"log10_prefactor_per_second_at_250_C": 17.9, "log10_rate_constant_per_second": {"r²SCAN+rVV10": [-5.2, -0.7, 2.2], "rev-vdW-DF2": [0.2, 3.6, 5.9], "optB88-vdW": [-2.1, 1.8, 4.3], "HSE06-D3(BJ)": [-8.4, -3.4, 0.0], "spread": [8.6, 7.0, 5.9]}}}, "fastest_reaction_by_r²SCAN+rVV10_at_250_C": {"equation": "HfI₄ → HfI₃* + I*, with one of the face's OH pulled off it and onto the Hf in the product's settled form", "doubts": ["Its top is the highest structure on the lowest way through all that DFT's search calculated, and may be no true saddle.", "Some of these results are doubtful; see the notes after them."], "sort": "scission of its Hf–I bond", "lengths_at_its_top_Å": {"Hf–I, parting": 3.4, "Hf–O, forming": 1.9, "I–Cu, forming": 2.48}, "bader_charge_of_the_gas's_atoms_at_its_end_e": 0.25, "barrier_eV": {"r²SCAN+rVV10": 0.08, "rev-vdW-DF2": 0.05, "optB88-vdW": 0.05, "HSE06-D3(BJ)": 0.04, "spread": "0.04 eV"}, "top_eV": {"r²SCAN+rVV10": -1.93, "rev-vdW-DF2": -1.51, "optB88-vdW": -1.7, "HSE06-D3(BJ)": -2.25, "spread": "0.74 eV (38%)"}, "reaction_energy_eV": {"r²SCAN+rVV10": -2.87, "rev-vdW-DF2": -2.35, "optB88-vdW": -2.54, "HSE06-D3(BJ)": -3.33, "spread": "0.98 eV (34%)"}, "vibrations": "calculated and estimated", "log10_prefactor_per_second_at_250_C": 12.4, "notes_on_the_results": {"doubts": ["An approximate top stands in for its transition state, so its rate is rough.", "Its reaction energy is that of a lower form of the product, to which no way was calculated."]}}, "log10_rate_of_the_fastest_reaction_per_site_per_second": {"r²SCAN+rVV10": [4.0, 3.9, 3.9], "rev-vdW-DF2": [4.0, 3.9, 3.8], "optB88-vdW": [4.0, 3.9, 3.9], "HSE06-D3(BJ)": [4.0, 3.9, 3.9], "spread": [0.0, 0.0, 0.1]}, "other_reactions": [{"equation": "O–H* + HfI₄ → O–HfI₃* + HI", "r²SCAN+rVV10": {"top_eV": -0.94, "reaction_energy_with_the_by_product_in_the_gas_eV": -0.94, "the_same_with_the_product_settled_to_a_lower_form_which_the_rates_do_not_use_eV": -1.15}}], "notes_on_the_results": {"doubts": ["The face has rearranged under the bound molecule, in that 1 of its Cu–O bonds parted. The binding includes that, and no barrier to it was searched for."]}}, "SiO₂": {"cell": "1.45 nm², 101 atoms before the gas, 1×1 k-points and 540 eV", "whole_molecule": {"held_by": "2 bonds between its Hf and the face's O and 1 hydrogen bond between its I and the face's H", "shortest_distances_Å": {"its Hf to the face's O": 2.27, "its I to the face's H": 2.64}, "its_most_stretched_bond": "Hf–I, by 6%", "bader_charge_of_the_bound_molecule_e": -0.02, "binding_energy_eV": {"r²SCAN+rVV10": -1.35, "rev-vdW-DF2": -1.09, "optB88-vdW": -1.35, "HSE06-D3(BJ)": -1.64, "ωB97M-V": -1.52, "spread": "0.55 eV (41%)"}, "vibrations": "calculated", "desorption": {"log10_prefactor_per_second_at_250_C": 18.6, "log10_rate_constant_per_second": {"r²SCAN+rVV10": [3.4, 6.3, 8.3], "rev-vdW-DF2": [6.5, 8.8, 10.4], "optB88-vdW": [3.4, 6.3, 8.3], "HSE06-D3(BJ)": [0.0, 3.5, 5.9], "ωB97M-V": [1.4, 4.7, 6.9], "spread": [6.5, 5.3, 4.5]}}}, "fastest_reaction_by_r²SCAN+rVV10_at_250_C": {"equation": "O–H* + HfI₄ → O–HfI₃* + HI", "sort": "exchange of its I with the face's O–H", "lengths_at_its_top_Å": {"O–H, parting": 1.35, "H–I, forming": 1.8, "Hf–O, forming": 2.02}, "barrier_eV": {"r²SCAN+rVV10": 0.54, "rev-vdW-DF2": 0.51, "optB88-vdW": 0.49, "HSE06-D3(BJ)": 0.7, "ωB97M-V": 0.7, "spread": "0.21 eV (39%)"}, "top_eV": {"r²SCAN+rVV10": -0.81, "rev-vdW-DF2": -0.58, "optB88-vdW": -0.86, "HSE06-D3(BJ)": -0.94, "ωB97M-V": -0.83, "spread": "0.36 eV (44%)"}, "reaction_energy_with_the_by_product_in_the_gas_eV": {"r²SCAN+rVV10": -0.58, "rev-vdW-DF2": -0.41, "optB88-vdW": -0.64, "HSE06-D3(BJ)": -0.67, "ωB97M-V": -0.8, "spread": "0.39 eV (67%)"}, "the_same_with_the_product_settled_to_a_lower_form_which_the_rates_do_not_use_eV": {"r²SCAN+rVV10": -0.7, "rev-vdW-DF2": -0.58, "optB88-vdW": -0.75, "HSE06-D3(BJ)": -0.79, "ωB97M-V": -0.87, "spread": "0.29 eV (41%)"}, "desorption_barrier_of_the_by_product_eV": {"r²SCAN+rVV10": 0.32, "rev-vdW-DF2": 0.29, "optB88-vdW": 0.37, "HSE06-D3(BJ)": 0.41, "ωB97M-V": 0.3, "spread": "0.12 eV (38%)"}, "vibrations": "calculated", "log10_prefactor_per_second_at_250_C": 13.8}, "log10_rate_of_the_fastest_reaction_per_site_per_second": {"r²SCAN+rVV10": [4.0, 3.9, 3.9], "rev-vdW-DF2": [4.0, 3.9, 3.7], "optB88-vdW": [4.0, 3.9, 3.9], "HSE06-D3(BJ)": [4.0, 3.9, 3.9], "ωB97M-V": [4.0, 3.9, 3.9], "spread": [0.0, 0.0, 0.2]}}}, "comparison": {"about": "These are calculated steps on ideal slabs, and no forecast of whether or where a film grows, even where the methods agree. A rule that we built on such steps called 22 of 50 published cases of selective deposition rightly (44%), where always saying “no selectivity” gets 25. What follows comes from the same states as the rates above. The precursor's uptake is how often an empty site gains it for at least a second. Where the bound molecule stays that long, every collision is assumed to count, less any that a calculated saddle before that state turns back. Otherwise it's the collisions times the chance of its likeliest reaction that leaves its central atom there. It has a range where a product can fall back or carry that atom off, or where the whole molecule, if it ignored its neighbours, would fill most sites but leaves within a second, as the further step that uses that state up takes a second or no time. Where r²SCAN+rVV10 has a by-product leave within that second, its calculated exit is the further step, and gives no range.", "log10_of_the_precursor's_uptake_on_oxidised Cu_over_that_on_SiO₂": {"r²SCAN+rVV10": [0.0, 0.0, 0.0], "rev-vdW-DF2": [0.0, 0.0, 0.1], "optB88-vdW": [0.0, 0.0, 0.0], "HSE06-D3(BJ)": [0.0, 0.0, 0.0], "spread": [0.0, 0.0, 0.1]}, "at_250_C": "By r²SCAN+rVV10, on oxidised Cu the precursor binds by 2.0 eV and stays, and is assumed to be taken up at every collision, which is an upper limit, as any barrier on its way in is left out. On oxidised Cu the face has to rearrange to reach its bound state. On SiO₂ the precursor is taken up by reacting (O–H* + HfI₄ → O–HfI₃* + HI), at about 10^4 s⁻¹. Its calculated uptake is within tenfold on the two by all 4 methods. It's over 1 s⁻¹ on both by all 4 methods."}, "run_times": {"about": "Measured hours of all the calculations that this pair draws on, most of which other records share. A card is a GPU.", "programs": ["dft", "dft", "PET-MAD-S 1.6.0", "simple-dftd3 1.7"], "r²SCAN+rVV10": {"core_hours": 115.01}, "rev-vdW-DF2": {"core_hours": 12.31}, "optB88-vdW": {"core_hours": 10.91}, "HSE06-D3(BJ)": {"core_hours": 8.22, "card_hours": 0.11}, "ωB97M-V": {"core_hours": 6.67, "card_hours": 0.06}, "searches, and other runs": {"core_hours": 82.3, "card_hours": 0.06}}}